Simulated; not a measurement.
{"formula": "Na2PdO2", "space_group": "Immm", "property": "point defect", "of": {"defect": "N on O's site"}, "method": {"name": "HSE06 supercell at one k-point, with the atoms held where r²SCAN left them after a search in PBEsol, and corrected for its size", "program": "VASP 6.6.1, with our DFT code for the band gap and the permittivities, and pydefect 0.10.1 for the correction"}, "notes": ["Charges from +1 to −1 were calculated, in a supercell of 60 atoms whose images lie 9.5 Å apart. There, at one mean-value k-point, away from Γ, VASP relaxed eight defect structures with PBEsol, and then, with r²SCAN, the best at each charge that the defect held. A relaxation stops, often at its first step in the second functional, once it is predicted to gain under 4 meV more in the first or 8 meV in the second, and that gain is counted. One that runs out of steps may have up to 50 meV left. The size correction (after Kumagai and Oba) uses a static permittivity of 5.4 to 10.6 by axis.", "Only the nearest neighbours are listed, so longer bonds may be left out.", "In such a compound of Pd, HSE06's gap may be too wide as well as too narrow, and the levels' depths err with it.", "The remaining notes are on the crystal's structure and ground state.", "In our tests on compounds of Rh, Ir, Pd, Pt or Au with oxygen or a halogen, the gap in r²SCAN was typically 30 to 50% narrower than HSE06's, which may itself be too wide."], "caution": "Some of these results are doubtful; see the notes after them.", "structure": {"cell": {"a": 3.071, "b": 4.549, "c": 9.63}, "sites": [["Na", "4i", 0, 0, 0.3201], ["Pd", "2a", 0, 0, 0], ["O", "4j", 0.5, 0, 0.14]], "relaxed_in": "r²SCAN", "starting_structure": "a calculated one, made by putting other elements into a structure from the Materials Project or the Crystallography Open Database and relaxing it with the learned potential PET-OMat"}, "values": {"host_band_gap_eV": 3.11, "stable_charges": [0, -1], "transition_levels": [{"charges": "0/-1", "above_valence_band_eV": 2.06, "below_conduction_band_eV": 1.05}]}, "ground_state": {"method": "r²SCAN", "program": "our DFT code", "energy_above_hull_meV_per_atom": 0, "magnetic_order": "none"}, "notes_on_the_results": {"notes": ["VASP then ran HSE06 on four of the defect's structures and on the perfect cell, with the atoms held. Those are the states that were stable in r²SCAN or might become so, and the hybrid hasn't tested any other charge. The valence-band top is the perfect cell's highest level, moved by r²SCAN's step from its k-point to the true top, and the gap of 3.1 eV is HSE06's by our DFT code.", "As the Fermi level rises through the gap, the defect's charge goes from 0 to −1. (0/−1) lies 2.06 eV above the valence-band top and 1.05 eV below the conduction-band bottom. No positive state was found to be stable in the gap (though the crossing (+1/0) lies only 0.11 eV inside the valence band).", "Counting from the valence-band top, the study from r²SCAN's energies, in the same gap, has (+1/0) at 0.55 eV; (0/−1) at 2.08 eV.", "At a charge of −1, it has 2 Pd at 1.98 Å and 4 Na at 2.35 Å, where O had 2 Pd at 2.04 Å and 4 Na at 2.31 Å. At a charge of 0, with one unpaired electron and 59% of the atoms' spin on one N, it has 2 Pd at 1.95 Å and 4 Na at 2.37 to 2.42 Å, where O had 2 Pd at 2.04 Å and 4 Na at 2.31 Å.", "At a charge of +1, HSE06 leaves a force of 1.1 eV/Å, net of any in the perfect cell, on an atom of a localised state that misses being stable by 0.11 eV, so that state might gain up to some tenths of an eV by relaxing."], "on_the_method": {"known_error": "Only two deep acceptors' levels were checked, which were 0.06 and 0.13 eV deeper than measured."}}, "run_times": {"this_property": ["Our DFT code, r²SCAN single point (5 atoms, 135 k-points): 7 s on 4 vCPUs (Intel Xeon).", "Our DFT code, HSE06 single point with band energies (5 atoms, 135 k-points, bands at 7 k-points): 34 s on 16 vCPUs (Intel Xeon).", "Our DFT code, r²SCAN single point with band energies (5 atoms, 384 k-points, bands at 4 k-points): 8 s on 4 vCPUs (Intel Xeon).", "Our DFT code, r²SCAN DFPT Γ-point phonons, permittivity and Born charges with their ground state (5 atoms, 240 k-points, further k-points of its own for the field's response): 12 s on 16 vCPUs (Intel Xeon).", "pydefect, finite-size charge corrections, 15 runs: 2 to 3 s each on 4 vCPUs, summing to 33 s.", "Its runs, timed or not, include those on the perfect crystal, and the semilocal search for the defect's structures."]}}